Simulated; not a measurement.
{"formula": "CoBi3", "space_group": "P2_1/c", "property": "Bader charges", "method": {"name": "r²SCAN+rVV10, with Bader's analysis of the density", "program": "our DFT code", "known_error": "In our tests on over 100 crystals, our DFT code's and VASP's mean charges of an element differed by 0.01 e in the median, and by about 0.3 e at most, in perchlorates, where our DFT code's match a calculation with all the electrons."}, "notes": ["Sites are numbered by element in the order of the structure's list, and are given only where an element's atoms differ by 0.05 e or more.", "A Bader charge is not an oxidation state: in a salt it's usually smaller, and in an alloy it also counts how the atoms share the space.", "Our own script averages the atoms' charges, and gives any maximum of the density on a bond between two like atoms of a non-metal or metalloid to those atoms.", "Electrons between the atoms, as in an electride, count as an atom's unless the density has a maximum there.", "The values leave out spin–orbit coupling.", "The remaining notes are on the crystal's structure and ground state.", "r²SCAN puts the magnetic metals Cr, Fe and Co too low in energy beside many of their compounds, so one that has been made can seem unstable, most of all where that element is among its competing phases.", "r²SCAN+rVV10 can give a metal moments that are too large, or that the real one lacks, and can choose the wrong order."], "values": {"mean_charges_e": {"Co": -0.26, "Bi": 0.09}, "charges_of_unlike_sites_e": {"Bi1": -0.01, "Bi2": 0.13, "Bi3": 0.14}, "mean_basin_volumes_Å3": {"Co": 12.9, "Bi": 30.7}}, "structure": {"cell": {"a": 4.038, "b": 11.816, "c": 8.839, "beta": 94.97}, "sites": [["Co", "4e", 0.2347, 0.0223, 0.4116], ["Bi", "4e", 0.1738, 0.0971, 0.1273], ["Bi", "4e", 0.2598, 0.673, 0.0831], ["Bi", "4e", 0.2878, 0.0981, 0.7053]], "relaxed_in": "r²SCAN+rVV10", "starting_structure": "a calculated one from the Materials Project"}, "ground_state": {"method": "r²SCAN+rVV10", "program": "our DFT code", "energy_above_hull_meV_per_atom": 133, "magnetic_order": "antiferromagnetic"}, "notes_on_the_results": {"notes": ["The remaining notes are on the crystal's structure and ground state.", "The crystal's relaxation began in space group Pnma with 16 atoms in the primitive cell, and didn't keep that symmetry.", "Another structure of this formula, one built by analogy with a form of CoSb₃, in space group Im-3, lies 12 meV per atom below the crystal."]}, "run_times": {"this_property": ["Our DFT code, r²SCAN+rVV10 single point with Bader charges (32 atoms, 120 k-points, spin-polarised): 8.3 min on 16 vCPUs (AMD EPYC)."]}}